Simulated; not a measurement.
{"formula": "IrPtCuGa", "space_group": "F-43m", "property": "plasma frequency and Fermi velocity", "method": {"name": "r²SCAN", "program": "The DFT code and BoltzTraP2 26.3.1", "known_error": "In our tests on 28 metals, its plasma frequencies missed the measured ones by 13% in the median and were mostly too high, most of all in the magnets Fe and FeSn, at 1.7 and 2.6 times the measured."}, "notes": ["BoltzTraP2 interpolated the bands from 145 irreducible k-points. The sums over the Fermi surface are at 300 K, without spin–orbit coupling. The plasma frequency is Drude's, unscreened. All electrons are taken to have one mean free path λ, which isn't calculated. Correlations that make electrons heavier are left out."], "structure": {"cell": {"a": 6.01}, "sites": [["Ir", "4a", 0, 0, 0], ["Pt", "4b", 0.5, 0.5, 0.5], ["Cu", "4c", 0.25, 0.25, 0.25], ["Ga", "4d", 0.75, 0.75, 0.75]], "relaxed_in": "r²SCAN", "starting_structure": "a calculated one from the Alexandria database"}, "values": {"plasma_frequency_eV": 5.75, "rms_fermi_velocity_1e5_m_per_s": 7.26, "resistivity_times_mean_free_path_1e-16_ohm_m2": 11.9}, "ground_state": {"method": "r²SCAN", "program": "dft", "energy_above_hull_meV_per_atom": 53, "magnetic_order": "none"}, "notes_on_the_results": {"notes": ["On their own k-mesh, these sums have 0.33 states per eV and atom at the Fermi level."]}, "run_times": {"this_property": ["r²SCAN single point with band energies, 3 runs (4 atoms, 9×9×9 k-mesh): from 8 s (bands at 56 k-points) to 19 s (bands at 320 k-points) on 4 vCPUs (AMD EPYC), summing to 37 s.", "BoltzTraP2, band interpolation and Boltzmann transport, 2 runs (4 atoms, 4 bands): 8 s (145 irreducible k-points) and 9 s (56 irreducible k-points) on 4 vCPUs (AMD EPYC).", "Together these used 3.6 vCPU-minutes."]}}